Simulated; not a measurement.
{"formula": "CaMg4Au", "space_group": "Pmma", "property": "surface energy and work function", "of": {"face": "(1 0 1)", "termination": "half a plane of Mg, with Ca at 0.88 Å beneath it as cut"}, "method": {"name": "r²SCAN on a slab", "program": "dft", "known_error": "In our r²SCAN tests, work functions were 0.2 eV too low on average and up to 0.7 (37 faces of 16 crystals), and five elements' mean surface energies within 21% of measurement; compounds' are untested."}, "notes": ["The surface stress is rough: in our test on one face of a metal, it went from 0.8 to 1.9 N/m with the mesh and the thickness.", "The cut leaves half of one plane on each side, and a face that ends in a whole plane can have very different values.", "The cut breaks 22.0 Ca–Mg (3.45 to 3.78 Å), 14.0 Mg–Mg (3.10 to 3.38 Å) and 2.0 Mg–Au (2.69 Å) bonds per nm², for the two new faces together.", "The slab is bare and stoichiometric. A learned potential (PET-OMat) chose its cut and starting positions, from which r²SCAN relaxed it. A reconstruction may have been missed, and no other thickness was tried.", "The values leave out spin–orbit coupling."], "values": {"surface_energy_J_per_m2": 0.78, "work_function_eV": 3.21, "tensile_surface_stress_averaged_over_directions_N_per_m": 0.4, "outer_atoms_move_out_from_slab_middle_A": {"Mg": -0.04}}, "structure": {"cell": {"a": 8.827, "b": 4.288, "c": 7.635}, "sites": [["Ca", "2e", 0.25, 0, 0.4021], ["Mg", "2a", 0, 0, 0], ["Mg", "2f", 0.25, 0.5, 0.0477], ["Mg", "4j", 0.0636, 0.5, 0.6984], ["Au", "2e", 0.25, 0, 0.7986]], "relaxed_in": "r²SCAN", "starting_structure": "a calculated one from the Alexandria database", "slab": {"atoms": 48, "thickness_A": 11.5, "surface_cell": {"a": 4.29, "b": 23.34, "gamma": 90.0}}}, "ground_state": {"method": "r²SCAN", "program": "dft", "energy_above_hull_meV_per_atom": 14, "magnetic_order": "none"}, "notes_on_the_results": {"notes": ["Another cut of this face gives 0.78 J/m², as the mean of its two sides."]}, "run_times": {"this_property": ["The learned potential PET-OMat, first guess at the structure, which DFT may not use (12 atoms): 8 s on 4 vCPUs (AMD EPYC).", "The learned potential PET-OMat, screening and relaxations of candidate slabs, 3 runs (at most 112 atoms): from 44 s (1 face) to 4.6 min (13 faces) on 16 vCPUs, summing to 6.1 min.", "r²SCAN relaxation in a fixed cell, 6 runs (cell with vacuum, 4 steps): from 22 s (24 atoms, 45 k-points) to 79 s (48 atoms, 18 k-points) on 16 vCPUs, summing to 3.7 min.", "r²SCAN single point, 11 runs: from 12 s (12 atoms, 819 k-points) to 73 s (48 atoms, 52 k-points, cell with vacuum) on 16 vCPUs, summing to 6.3 min.", "Together these used 4.3 vCPU-hours.", "These runs were for 6 cuts of its faces together."]}}